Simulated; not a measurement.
{"formula": "Cs3Fe2F9", "space_group": "P6_3/mmc", "property": "refractive index and optical absorption", "method": {"name": "r²SCAN+U by independent particles, moved to HSE06's gap, without excitons, local fields, phonons or spin–orbit coupling", "program": "dft", "known_error": "We have no test on magnets, and in our tests on 54 other crystals with direct gaps over 1.2 eV, it missed the refractive index measured below the gap by 3% on average."}, "notes": ["In a magnet one shift for all transitions is crude, and those within an ion's own shell, which colour many such crystals, are missing.", "The onsets share the error of HSE06's gap. In our tests on 44 magnetic insulators of 3d metals, HSE06 missed the measured gap, mostly an edge of absorption, by 0.7 eV on average, and was usually too wide.", "The remaining notes are on the crystal's structure and ground state.", "In our tests on five chlorides and bromides, the gap in r²SCAN with a U was up to 1.5 eV too narrow. We have tested no fluoride, whose gap may be several eV too narrow.", "r²SCAN+U can choose the wrong magnetic order, or give one to a crystal that really has none."], "caution": "The crystal's structure or ground state is in some doubt; see the notes after the results.", "values": {"refractive_index_at_long_wavelengths": 1.53, "electronic_permittivity": 2.34, "refractive_index_at_589_nm": 1.54, "refractive_index_at_589_nm_by_polarisation": {"across c": 1.55, "along c": 1.53}, "birefringence_at_long_wavelengths": 0.014, "birefringence_at_589_nm": 0.016, "abbe_number": 57, "onset_of_direct_absorption_at_1_per_μm_eV": 6.09, "onset_above_band_gap_eV": 0.78, "onset_of_direct_absorption_at_10_per_μm_eV": 6.15, "direct_absorption_at_589_nm_per_μm": 0, "efficiency_of_an_ideal_solar_cell_0.5_μm_thick_by_direct_absorption_percent": 0.0}, "structure": {"cell": {"a": 6.341, "c": 14.754}, "sites": [["Cs", "2c", "1/3", "2/3", 0.25], ["Cs", "4f", "1/3", "2/3", 0.5688], ["Fe", "4e", 0, 0, 0.1513], ["F", "6h", 0.867, 0.734, 0.25], ["F", "12k", 0.151, 0.302, 0.093]], "relaxed_in": "r²SCAN+U (U = 2.5 eV on Fe)", "starting_structure": "a measured one from the Crystallography Open Database"}, "ground_state": {"method": "r²SCAN+U", "program": "dft", "energy_above_hull_meV_per_atom": 0, "magnetic_order": "antiferromagnetic", "kind_of_order_is_decided_in_this_method": false}, "notes_on_the_results": {"notes": ["Every transition is moved up by 1.34 eV, which makes the least direct gap 5.31 eV, as in HSE06. That is also its band gap.", "The transition across r²SCAN+U's least direct gap, at A, is forbidden or nearly so: its Kane energy 2|p|²/m is under 0.01 eV. No transition at that point up to 3.0 eV higher has a mean Kane energy of 1 eV.", "Direct absorption that is under 1 per μm, but can still matter in a thick piece, begins at the least direct gap of 5.31 eV.", "The polarisations' onsets lie close together: their spread, from where one reaches 1 per μm to where all do, is 0.03 eV.", "Up to 12 eV, the mean ε₂, smoothed, has peaks of 1.3 at 6.3 eV, 1.1 at 7.2 eV, 1.0 at 7.9 eV and 2.4 at 8.8 eV.", "The remaining notes are on the crystal's structure and ground state.", "The magnetic order is undecided, since the lowest states are too close to rank with confidence."]}, "run_times": {"this_property": ["HSE06 single point with band energies (28 atoms, 18 k-points, bands at 2 k-points, spin-polarised): 90 s on 16 vCPUs (Intel Xeon).", "r²SCAN+U single point with independent-particle optics, 2 runs (28 atoms, 108 k-points, spin-polarised): 58 s (1 k-point for the optics, 75 empty bands) and 21 min (121 empty bands) on 16 vCPUs (AMD EPYC).", "Together these used 6.3 vCPU-hours."]}}